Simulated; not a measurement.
{"conductor": "Al (fcc)", "boundary": "Σ57 (445)[1-10] symmetric tilt boundary", "disorientation_deg": 61.1, "series": ["The resistance of grain boundaries in Al (fcc): symmetric tilt about [1-10]", "The resistance of the Σ57 (445)[1-10] symmetric tilt boundary in cubic conductors"], "method": "Landauer transmission at zero bias between two semi-infinite perfect crystals, from plane-wave PAW DFT in our DFT code, in r²SCAN, PBEsol and LAK (the meta-GGA of Lebeda, Aschebrock and Kümmel), all on one structure. The junction's potential comes from a slab of 202 atoms, with about 15 Å or more of each crystal, k-points that span 38 Å or more, a Gaussian smearing of 0.1 eV and no search for lower electronic states. Each crystal's potential comes from a bulk run of its own. The plane waves fade out smoothly around 300 eV in r²SCAN, 300 eV in PBEsol and 570 eV in LAK. The conductance per area, G, is averaged over the electrons' energies at 300 K, with the atoms at rest, and is summed over 355 inequivalent k-points in r²SCAN, which the program refined. With G₁ and G₂ the perfect crystals' ballistic conductances, the specific resistance is 1/G − (1/G₁ + 1/G₂)/2, a formula that takes the arriving electrons' directions to be randomised. 1 fΩ m² is 10⁻¹⁵ Ω m². In r²SCAN, PBEsol and LAK we left out the program's second self-consistent run, at 300 K and on refined k-points.", "structure_found_by": "The clean boundary is flat, ordered and at 0 K. 1,405 trials on interatomic potentials, ranked by the learned potential PET-MAD, proposed its forms. r²SCAN relaxed the best in a periodic bicrystal, whose boundaries are about 17 Å apart, and this is the lowest that ended soundly, or the simplest that ties with it. It was then set between two perfect crystals at r²SCAN's lattice, which were held at the offset of that bicrystal's grains, and r²SCAN relaxed the 24 Å between them again, in a slab with about 7 Å or more of each.", "tests": "On 15 ordered grain boundaries in 11 conductors, 25 Å of each crystal in the slab changed the resistance by at most 0.5%. Relaxing a region about 10 Å thicker around each of those boundaries changed its resistance by at most 2%. As a second code, SIESTA with TBtrans repeated 200 of our smaller ordered boundaries in PBEsol, on the same structures and by the same formula. Of those, 95 had a guest, and 183 were drawn at random. It gave no result on 2 more. Our DFT code's whole resistance differed from SIESTA's by a median 1.3%, and by at most 20%.", "lab_check": "This method missed its lab check. As a share of what measured polycrystals show for each boundary crossed, which is itself uncertain by up to twofold, the median resistance of clean coincidence boundaries was about 90% in Al, 20% in Cu and 20% in Ni. Against less certain measurements it was about 50% in Au and 80% in Mo. Aluminium's coherent twin resisted 9 times as much as in its one measurement, in each of two programs. Earlier studies by this method missed too, as real boundaries in bulk metals resisted more than the calculated ones.", "results": {"r²SCAN": {"specific_resistance_fOhm_m2": 0.292, "conductance_per_fOhm_m2": 0.992, "perfect_crystal's_ballistic_conductance_per_fOhm_m2": 1.4, "percent_of_channels_reflected": 28.9, "program's_estimate_of_the_k_sum's_error_in_the_conductance_percent": 0.6}, "PBEsol": {"specific_resistance_fOhm_m2": 0.263, "conductance_per_fOhm_m2": 1.062, "perfect_crystal's_ballistic_conductance_per_fOhm_m2": 1.47, "percent_of_channels_reflected": 27.9, "program's_estimate_of_the_k_sum's_error_in_the_conductance_percent": 0.6}, "LAK": {"specific_resistance_fOhm_m2": 0.297, "conductance_per_fOhm_m2": 0.9736, "perfect_crystal's_ballistic_conductance_per_fOhm_m2": 1.37, "percent_of_channels_reflected": 28.9, "program's_estimate_of_the_k_sum's_error_in_the_conductance_percent": 0.7}}, "range_across_methods_as_percent_of_their_mean": 12.1, "resistivity_that_one_such_boundary_across_a_line_every_10_nm_would_add_uOhm_cm": {"r²SCAN": 2.92, "PBEsol": 2.63, "LAK": 2.97}, "copper_calculated_likewise": {"boundary": "Σ57 (445)[1-10] symmetric tilt boundary", "specific_resistance_fOhm_m2": {"r²SCAN": 0.103, "PBEsol": 0.104, "LAK": 0.106}, "this_boundary's_over_that": {"r²SCAN": 2.8, "PBEsol": 2.5, "LAK": 2.8}}, "the_boundary": {"about": "In r²SCAN, for the clean boundary in the periodic bicrystal. A bond joins atoms within 3.41 Å. An atom is disturbed if its neighbours lie, as a root mean square, over a tenth of the shortest bond from their places in either grain.", "lattice_constants_A": [3.995, 3.995, 3.995], "energy_J_m2": 0.458, "excess_volume_A3_per_A2": 0.26, "repeat's_area_A2": 60.2, "the_boundary's_plane_is": "a glide plane", "disturbed_atoms_per_nm2": 23.2, "net_bonds_missing_per_nm2": 6.6, "shortest_distances_A": {"bicrystal": {"Al–Al": 2.66}, "bulk": {"Al–Al": 2.82}}}, "its_electrons": {"method": "r²SCAN", "percent_reflected_at_0.15_eV_below_the_Fermi_level_at_it_and_0.15_eV_above": [27, 29, 29]}, "structure": {"repeat_in_the_plane_A": [[2.8246, 0.0, 0.0], [0.0, 21.3256, 0.0]], "lower_crystal": {"fills_the_heights_below_A": 5.683, "vectors_A": [[-2.8246, 0.0, 0.0], [0.0, -21.3256, 0.0], [1.4123, -2.4319, 0.2646]], "atoms_A": [["Al", 2.118, 15.994, 8.725]]}, "atoms_between_A": [["Al", 0.706, 0.09, 5.824], ["Al", 2.118, 18.988, 6.096], ["Al", 0.706, 16.563, 6.353], ["Al", 2.118, 14.13, 6.617], ["Al", 0.706, 11.697, 6.877], ["Al", 2.118, 9.264, 7.145], ["Al", 0.706, 6.83, 7.411], ["Al", 2.118, 4.399, 7.666], ["Al", 0.706, 1.963, 7.937], ["Al", 2.118, 20.856, 8.219], ["Al", 0.706, 18.428, 8.492], ["Al", 2.118, 16.004, 8.735], ["Al", 0.706, 13.57, 8.987], ["Al", 2.118, 11.126, 9.257], ["Al", 0.706, 8.695, 9.535], ["Al", 2.118, 6.271, 9.792], ["Al", 0.706, 3.846, 10.032], ["Al", 2.118, 1.398, 10.313], ["Al", 0.706, 20.283, 10.619], ["Al", 2.118, 17.862, 10.892], ["Al", 0.706, 15.449, 11.109], ["Al", 2.118, 13.005, 11.339], ["Al", 0.706, 10.555, 11.636], ["Al", 2.118, 8.133, 11.935], ["Al", 0.706, 5.733, 12.176], ["Al", 2.118, 3.296, 12.364], ["Al", 0.706, 0.819, 12.681], ["Al", 2.118, 19.698, 13.043], ["Al", 0.706, 17.321, 13.32], ["Al", 2.118, 14.893, 13.443], ["Al", 0.706, 12.437, 13.676], ["Al", 2.118, 9.966, 14.049], ["Al", 0.706, 7.622, 14.414], ["Al", 2.118, 5.199, 14.534], ["Al", 0.706, 2.746, 14.657], ["Al", 2.118, 0.229, 15.074], ["Al", 0.706, 19.247, 15.656], ["Al", 2.118, 16.814, 15.72], ["Al", 0.706, 14.363, 15.756], ["Al", 2.118, 11.83, 15.98], ["Al", 0.706, 9.511, 16.753], ["Al", 2.118, 7.043, 16.816], ["Al", 0.706, 4.596, 16.854], ["Al", 2.118, 2.172, 16.894], ["Al", 0.706, 12.835, 18.008], ["Al", 2.118, 15.259, 18.047], ["Al", 0.706, 17.706, 18.086], ["Al", 2.118, 20.174, 18.148], ["Al", 0.706, 1.167, 18.922], ["Al", 2.118, 3.7, 19.145], ["Al", 0.706, 6.151, 19.181], ["Al", 2.118, 8.584, 19.245], ["Al", 0.706, 10.892, 19.827], ["Al", 2.118, 13.408, 20.244], ["Al", 0.706, 15.861, 20.368], ["Al", 2.118, 18.284, 20.488], ["Al", 0.706, 20.629, 20.853], ["Al", 2.118, 1.774, 21.226], ["Al", 0.706, 4.231, 21.459], ["Al", 2.118, 6.658, 21.581], ["Al", 0.706, 9.035, 21.859], ["Al", 2.118, 11.482, 22.221], ["Al", 0.706, 13.958, 22.538], ["Al", 2.118, 16.396, 22.726], ["Al", 0.706, 18.796, 22.966], ["Al", 2.118, 21.218, 23.266], ["Al", 0.706, 2.342, 23.563], ["Al", 2.118, 4.786, 23.793], ["Al", 0.706, 7.199, 24.01], ["Al", 2.118, 9.62, 24.283], ["Al", 0.706, 12.061, 24.588], ["Al", 2.118, 14.509, 24.87], ["Al", 0.706, 16.934, 25.11], ["Al", 2.118, 19.358, 25.367], ["Al", 0.706, 0.464, 25.645], ["Al", 2.118, 2.907, 25.915], ["Al", 0.706, 5.341, 26.167], ["Al", 2.118, 7.765, 26.41], ["Al", 0.706, 10.193, 26.683], ["Al", 2.118, 12.626, 26.965], ["Al", 0.706, 15.062, 27.236], ["Al", 2.118, 17.493, 27.491], ["Al", 0.706, 19.927, 27.757], ["Al", 2.118, 1.034, 28.025], ["Al", 0.706, 3.467, 28.284], ["Al", 2.118, 5.9, 28.549], ["Al", 0.706, 8.325, 28.805], ["Al", 2.118, 10.753, 29.078]], "upper_crystal": {"fills_the_heights_above_A": 29.219, "vectors_A": [[2.8246, 0.0, 0.0], [0.0, 21.3256, 0.0], [-1.4123, 2.4319, 0.2646]], "atoms_A": [["Al", 0.706, 5.331, 26.176]]}}, "run_times": ["r²SCAN relaxation between two leads, in our DFT code (140 atoms): 16 s on one H100.", "r²SCAN transmission in our DFT code (202 atoms): 70 s on one H100.", "PBEsol transmission in our DFT code (202 atoms): 64 s on one H100.", "LAK transmission in our DFT code (202 atoms): 96 s on one H100."]}